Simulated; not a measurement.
{"formula": "La2MnPt4Sb3", "space_group": "P-4m2", "property": "electric field gradients and quadrupole couplings", "method": {"name": "r²SCAN", "program": "dft", "known_error": "These runs use the DFT code's usual PAW data, as the ground state did."}, "notes": ["The gradients are for atoms at rest. Vzz is the tensor's principal value of largest size. A coupling is the size of eQVzz/h, for the isotope's tabulated quadrupole moment Q (Stone, IAEA, INDC(NDS)-0833, 2021). A site's number counts its element's sites in the structure's order.", "Spin–orbit coupling is left out, which can move the gradients at and beside Pt and Sb. In our tests it moved some heavy elements' by next to nothing, and Bi's in Bi₂Se₃ by over half.", "The gradients are those of the magnetic state, whose order, uneven filling of the orbitals or slight distortion can give a site a gradient or an asymmetry that the structure's symmetry forbids. Where it makes a site's atoms differ, the largest is given. An NQR line leaves out the hyperfine field of that order, which would split it.", "The remaining notes are on the crystal's structure and ground state.", "r²SCAN can give a metal moments that are too large, or that the real one lacks, and can choose the wrong order."], "caution": "Some of these results are doubtful; see the notes after them.", "structure": {"cell": {"a": 4.564, "c": 10.621}, "sites": [["La", "2g", 0, 0.5, 0.2596], ["Mn", "1a", 0, 0, 0], ["Pt", "1c", 0.5, 0.5, 0.5], ["Pt", "1d", 0, 0, 0.5], ["Pt", "2g", 0, 0.5, 0.8771], ["Sb", "1b", 0.5, 0.5, 0], ["Sb", "2g", 0, 0.5, 0.6324]], "relaxed_in": "r²SCAN", "starting_structure": "a calculated one from the Alexandria database"}, "values": {"sites": {"La": {"Vzz_1e21_V_per_m2": -2.79, "asymmetry": 0.07, "isotope": "139La", "quadrupole_coupling_size_MHz": 13.9, "highest_NQR_line_MHz": 2.97}, "Mn": {"Vzz_1e21_V_per_m2": 1.48, "asymmetry": 0.0, "isotope": "55Mn", "quadrupole_coupling_size_MHz": 11.8, "highest_NQR_line_MHz": 3.55}, "Pt1": {"Vzz_1e21_V_per_m2": -7.19, "asymmetry": 0.0, "Vzz_axis": "along c"}, "Pt2": {"Vzz_1e21_V_per_m2": -6.23, "asymmetry": 0.0, "Vzz_axis": "along c"}, "Pt3": {"Vzz_1e21_V_per_m2": 9.85, "asymmetry": 0.38, "Vzz_axis": "at right angles to c"}, "Sb1": {"Vzz_1e21_V_per_m2": -2.24, "asymmetry": 0.0, "isotope": "121Sb", "quadrupole_coupling_size_MHz": 29.5, "highest_NQR_line_MHz": 8.84}, "Sb2": {"Vzz_1e21_V_per_m2": -3.91, "asymmetry": 0.51, "isotope": "121Sb", "quadrupole_coupling_size_MHz": 51.3, "highest_NQR_line_MHz": 14.7}}}, "ground_state": {"method": "r²SCAN", "program": "dft", "energy_above_hull_meV_per_atom": 67, "magnetic_order": "antiferromagnetic"}, "notes_on_the_results": {"notes": ["By Löwdin's projections in the DFT code, Pt1's d orbitals hold 9.14 electrons, and dxy + dx²−y² − (dxz + dyz)/2 − dz² is +0.09, with z along the axis of Vzz; Pt2's d orbitals hold 9.14 electrons, and dxy + dx²−y² − (dxz + dyz)/2 − dz² is +0.05, with z along the axis of Vzz; Pt3's d orbitals hold 9.10 electrons, and dxy + dx²−y² − (dxz + dyz)/2 − dz² is −0.03, with z along the axis of Vzz. These counts move charge from anions to cations, so they compare only between sites with like neighbours, and to about 0.03 electron. A positive imbalance makes Vzz more positive, but uneven p orbitals, which aren't counted, often outweigh it.", "The gradient at Pt1, Pt2 and Pt3 is what is left of large parts that cancel.", "At La, Mn, Sb1 and Sb2, a coarser mesh of k-points may change the gradient by up to a quarter, or by 0.04 × 10²¹ V/m² where it is small.", "We haven't compared a gradient at Pt1, Pt2 and Pt3 with measurement, so the known error doesn't cover it."]}, "run_times": {"this_property": ["r²SCAN single point with electric field gradients (20 atoms, 392 k-points, spin-polarised): 3.1 min on 16 vCPUs (Intel Xeon).", "r²SCAN single point with electric field gradients on a coarser k-mesh as a check (20 atoms, 243 k-points, spin-polarised): 3.1 min on 16 vCPUs (Intel Xeon).", "r²SCAN single point (20 atoms, 256 k-points, spin-polarised): 59 s on 16 vCPUs (AMD EPYC).", "Together these used 1.9 vCPU-hours."]}}